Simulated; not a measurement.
{"material": "amorphous Si₅₂Al₄₈ oxynitride with 20% N", "family": "silicate glasses and oxynitrides", "design": {"base": "Si", "second": "Al", "second_percent": 48, "third": null, "third_percent": 0, "fourth": null, "fourth_percent": 0, "nitrogen": 20}, "nominal_atomic_percent": {"Al": 18.46, "N": 12.31, "O": 49.23, "Si": 20.0}, "method": "One cell of this glass, which learned potentials quenched from the melt and DFT then relaxed. One cell's values scatter about the glass's. Springs kept the hot anions from pairing. So fast a quench leaves more disorder than a real glass has, and the composition may really crystallise or unmix. VASP then calculated the cells in r²SCAN+rVV10 at one k-point, without spin. A cell counts as relaxed if no force is over 0.15 eV/Å. A learned potential proposes how the ions follow a strain or a field, and directions in which it slides are pinned. That can leave one cell's modulus a fifth too high. The moduli are Voigt's averages, an upper bound. Neighbours are counted within 1.32 times the cation's usual distance to its three nearest anions, and their means are over the cations. The mean bond length averages each kind of bond's median. The formation energy is from the elements' crystals and molecules, whose runs had their own cutoff and k-meshes, with no correction. The electrons' responses are plain r²SCAN's. The spectrum is of independent electrons on a finer mesh, with the empty bands raised by HSE06's shift. Tauc's line is fitted where α is 30,000 to 200,000 per cm, and no gap is given where it ends well below the cells' lowest transitions. The index is at 633 nm, from ε∞ in a finite field, with that spectrum's dispersion.", "check_against_measurements": {"summary": "Against measurements on dense films and bulk glasses of oxides and oxynitrides, this method's mean error, and its root-mean-square error in a change, were: density 1% low and 5% (45 cases); Young's modulus 18% low and 21% (29 cases); index 1% high and 3% (34 cases); dielectric constant κ 3% low and 37% (76 cases); Tauc gap 13% low and 23% (31 cases, and 1 with no value). Over amorphous materials of all sorts, they were 1% high and 2% for 50 bond lengths, and 1% high and 13% for 53 coordination numbers. No formation energy or thermal conductivity was compared.", "properties": {"density": {"bar": "met", "least_change_taken_as_resolved": "12%"}, "Young's modulus": {"bar": "missed, with an error in a change of 21% (23% among films), against a bar of 11% and 64% for predicting no change", "least_change_taken_as_resolved": "26%"}, "refractive index": {"bar": "missed, with an error in a change of 4.1% among films, against a bar of 3.5% and 19% for predicting no change", "least_change_taken_as_resolved": "7%"}, "dielectric constant κ": {"bar": "missed, with an error in a change of 37% (45% among films), against a bar of 15% and 90% for predicting no change", "least_change_taken_as_resolved": "57%"}, "Tauc gap": {"bar": "missed, with an error in a change of 23%, against a bar of 9% and 39% for predicting no change", "least_change_taken_as_resolved": "26%"}, "mean bond length": {"bar": "missed, with an error in a change of 2.7% among films, against a bar of 2% and 22% for predicting no change", "least_change_taken_as_resolved": "4%"}, "mean coordination number": {"bar": "missed, with an error in a change of 13% (15% among films), against a bar of 10% and 69% for predicting no change", "least_change_taken_as_resolved": "17%"}}}, "atoms_in_the_cell": {"Al": 18, "N": 12, "O": 49, "Si": 20}, "density_g_per_cm3": 2.818, "youngs_modulus_gpa": 102.542, "mean_coordination": 4.079, "mean_bond_length_angstrom": 1.725, "formation_energy_ev_per_atom": -2.636, "bulk_modulus_gpa": 86.819, "shear_modulus_gpa": 39.344, "failures": [], "structure_from_the_learned_potential": {"cubic_cell_side_angstrom": 10.567, "positions_angstrom": {"Al": [[4.185, 10.411, 3.873], [1.768, 1.089, 6.02], [4.278, 9.063, 9.12], [0.592, 8.633, 4.77], [10.451, 10.239, 2.187], [0.709, 7.458, 7.552], [1.335, 10.36, 8.839], [10.468, 5.463, 5.142], [9.216, 9.343, 9.22], [6.951, 2.717, 0.791], [9.016, 7.9, 3.463], [4.853, 2.202, 5.778], [2.373, 8.778, 2.253], [6.79, 1.306, 3.436], [8.498, 6.261, 10.287], [5.317, 10.431, 1.07], [9.425, 2.537, 6.553], [7.274, 0.155, 6.711]], "N": [[7.021, 1.836, 9.732], [1.409, 7.919, 0.884], [1.386, 4.343, 4.781], [4.959, 6.359, 1.764], [9.559, 8.631, 1.933], [1.696, 6.685, 8.87], [3.593, 10.416, 2.125], [9.932, 5.857, 0.824], [9.362, 2.32, 8.394], [0.785, 2.595, 6.827], [3.362, 4.837, 10.165], [8.486, 1.152, 5.776]], "O": [[3.911, 7.513, 10.17], [1.142, 0.513, 1.305], [3.18, 2.214, 0.732], [2.621, 4.626, 7.369], [6.298, 1.282, 1.728], [5.469, 3.684, 0.634], [1.726, 8.296, 6.189], [10.41, 7.011, 4.198], [0.939, 3.997, 9.223], [1.179, 1.394, 9.333], [5.938, 6.063, 6.902], [10.49, 6.241, 6.686], [6.446, 3.817, 8.045], [0.556, 3.796, 2.148], [2.885, 7.415, 3.181], [5.216, 1.226, 4.369], [8.045, 10.352, 8.274], [9.328, 0.199, 10.263], [4.414, 2.53, 9.058], [5.112, 10.26, 9.927], [2.281, 0.042, 7.385], [6.836, 9.193, 6.013], [2.296, 2.183, 3.152], [3.075, 10.358, 5.232], [0.137, 9.132, 8.253], [7.399, 6.681, 0.99], [6.015, 8.913, 1.509], [4.163, 8.789, 7.391], [5.875, 1.408, 7.14], [5.715, 5.97, 9.532], [4.595, 6.072, 4.517], [9.153, 4.006, 5.546], [7.269, 10.243, 3.698], [1.161, 9.427, 3.325], [5.221, 3.824, 5.646], [0.435, 0.148, 5.427], [9.368, 9.124, 4.78], [9.395, 7.815, 10.0], [3.07, 2.373, 5.9], [8.054, 5.788, 8.692], [9.139, 4.923, 3.272], [7.086, 5.335, 4.701], [9.614, 0.78, 3.249], [8.504, 3.542, 1.109], [7.177, 7.685, 3.501], [2.515, 9.27, 9.511], [7.396, 2.894, 3.673], [3.039, 4.743, 2.723], [4.99, 8.921, 4.172]], "Si": [[2.962, 9.362, 6.527], [4.07, 3.273, 10.485], [9.687, 4.478, 1.747], [8.094, 4.172, 4.276], [9.48, 0.247, 4.762], [1.802, 3.783, 3.198], [2.492, 1.212, 1.805], [3.831, 6.136, 3.077], [6.55, 9.011, 4.439], [2.239, 7.721, 10.053], [6.354, 7.423, 1.902], [5.951, 2.367, 8.557], [2.003, 3.669, 6.208], [6.561, 5.411, 8.262], [2.149, 5.042, 8.914], [4.575, 5.993, 0.095], [10.31, 7.519, 0.931], [5.659, 5.332, 5.469], [8.477, 1.183, 9.262], [0.455, 2.588, 8.571]]}}, "structure_relaxed_by_dft": {"cubic_cell_side_angstrom": 10.561, "positions_angstrom": {"Al": [[4.181, 10.404, 3.873], [1.765, 1.093, 6.02], [4.283, 9.049, 9.117], [0.59, 8.642, 4.765], [10.443, 10.238, 2.186], [0.699, 7.455, 7.547], [1.343, 10.362, 8.842], [10.461, 5.468, 5.127], [9.217, 9.343, 9.218], [6.945, 2.717, 0.806], [9.011, 7.899, 3.457], [4.846, 2.195, 5.783], [2.371, 8.779, 2.245], [6.777, 1.309, 3.44], [8.502, 6.253, 10.278], [5.316, 10.424, 1.067], [9.407, 2.543, 6.561], [7.268, 0.15, 6.719]], "N": [[7.01, 1.831, 9.742], [1.404, 7.928, 0.88], [1.385, 4.341, 4.771], [4.969, 6.34, 1.768], [9.546, 8.637, 1.929], [1.703, 6.69, 8.857], [3.593, 10.405, 2.117], [9.93, 5.856, 0.825], [9.352, 2.323, 8.402], [0.778, 2.597, 6.824], [3.357, 4.836, 10.163], [8.479, 1.151, 5.787]], "O": [[3.91, 7.509, 10.175], [1.139, 0.511, 1.296], [3.179, 2.211, 0.737], [2.629, 4.617, 7.367], [6.287, 1.276, 1.732], [5.465, 3.682, 0.635], [1.715, 8.294, 6.182], [10.407, 7.016, 4.192], [0.933, 4.008, 9.214], [1.188, 1.406, 9.329], [5.94, 6.055, 6.889], [10.478, 6.234, 6.681], [6.442, 3.807, 8.041], [0.566, 3.788, 2.138], [2.887, 7.413, 3.162], [5.209, 1.222, 4.369], [8.04, 10.348, 8.283], [9.333, 0.199, 10.272], [4.402, 2.531, 9.052], [5.118, 10.253, 9.919], [2.277, 0.042, 7.38], [6.845, 9.177, 6.019], [2.295, 2.174, 3.156], [3.065, 10.355, 5.222], [0.146, 9.129, 8.254], [7.393, 6.678, 0.974], [6.0, 8.906, 1.519], [4.159, 8.783, 7.386], [5.87, 1.403, 7.14], [5.706, 5.97, 9.512], [4.586, 6.066, 4.514], [9.144, 4.006, 5.547], [7.26, 10.241, 3.705], [1.164, 9.433, 3.318], [5.232, 3.811, 5.634], [0.439, 0.151, 5.416], [9.363, 9.125, 4.773], [9.388, 7.811, 9.995], [3.067, 2.372, 5.903], [8.056, 5.777, 8.684], [9.153, 4.913, 3.272], [7.082, 5.336, 4.679], [9.61, 0.791, 3.248], [8.506, 3.533, 1.103], [7.175, 7.681, 3.5], [2.522, 9.269, 9.508], [7.396, 2.894, 3.656], [3.045, 4.732, 2.712], [4.983, 8.915, 4.184]], "Si": [[2.959, 9.357, 6.518], [4.061, 3.275, 10.484], [9.692, 4.474, 1.74], [8.095, 4.169, 4.27], [9.468, 0.257, 4.764], [1.807, 3.776, 3.198], [2.492, 1.203, 1.804], [3.833, 6.129, 3.068], [6.547, 9.002, 4.445], [2.237, 7.719, 10.048], [6.354, 7.415, 1.901], [5.944, 2.358, 8.563], [1.998, 3.671, 6.202], [6.56, 5.404, 8.252], [2.15, 5.047, 8.905], [4.578, 5.986, 0.097], [10.3, 7.522, 0.934], [5.657, 5.324, 5.457], [8.473, 1.187, 9.278], [0.45, 2.595, 8.571]]}}, "run_times": ["melt and quench on the learned potential PET-MAD-S 1.6 (with VASP's single points, to correct its pressure), 6 runs (96 to 99 atoms): 6,358 to 6,654 s each on 4 vCPUs (AMD EPYC).", "r²SCAN+rVV10 relaxation in VASP, 6 runs (96 to 99 atoms): 210 to 625 s each on 16 vCPUs (AMD EPYC, Intel Xeon).", "r²SCAN response to a field in VASP, 4 runs (96 to 99 atoms): 762 to 1,176 s each on 16 vCPUs (AMD EPYC).", "r²SCAN+rVV10 force constants in VASP, 4 runs (96 to 99 atoms): 325 to 838 s each on 16 vCPUs (AMD EPYC, Intel Xeon).", "r²SCAN+rVV10 elastic constants in VASP, 6 runs (96 to 99 atoms): 474 to 1,019 s each on 16 vCPUs (AMD EPYC, Intel Xeon).", "HSE06 levels in VASP, 4 runs (96 to 99 atoms): 83 to 252 s each on 16 vCPUs (AMD EPYC).", "r²SCAN optical spectrum in VASP, 4 runs (96 to 99 atoms): 350 to 772 s each on 16 vCPUs (AMD EPYC)."]}